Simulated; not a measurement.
{"series": "Ions by the loss of NH2 from Sn(NH2)X, in the gas", "what_changes": "the ligand X", "about": "These values are gathered from the members' own records, and the series may have further members that aren't given here. A pair of members is compared in the methods that have both. The methods disagree on it if two put it in opposite orders, each by more than any stated margin, and it's otherwise too close to tell if one is within that margin. Signs are counted likewise. A percentage is null where the mean size is within the margin. Agreement between methods doesn't show that they're right.", "quantities": [{"quantity": "the threshold at 0 K of dissociative attachment, with the electron on what is lost, in eV", "methods_and_checks": ["A threshold is the least energy that an electron has to bring for the parts at rest, with no barrier or resonance calculated, and a negative one means that the step gives out energy. Single points in PySCF, in a triple-zeta basis with diffuse functions (quadruple zeta for CCSD(T)), on ωB97X-D3(BJ) structures, with a shared spin–orbit shift and, unless the value is vertical, zero-point energy. A member may never have been made. Each ion has the lowest form that any start reached. Other isomers weren't searched for, and may lie lower. Thresholds of attachment aren't checked against measurements."], "members": [{"member": "e⁻ + SnH(NH2) → SnH + NH2⁻ (X = H)", "ωB97M-V": 2.5, "PBE0-D3(BJ)": 2.57, "r²SCAN-D4": 2.54, "B2GP-PLYP-D3(BJ)": 2.54, "CCSD(T)": 2.48}, {"member": "e⁻ + SnMe(NH2) → SnMe + NH2⁻ (X = Me)", "ωB97M-V": 2.56, "PBE0-D3(BJ)": 2.61, "r²SCAN-D4": 2.59, "B2GP-PLYP-D3(BJ)": 2.59, "CCSD(T)": 2.54}, {"member": "e⁻ + SnF(NH2) → SnF + NH2⁻ (X = F)", "ωB97M-V": 2.66, "PBE0-D3(BJ)": 2.71, "r²SCAN-D4": 2.71, "B2GP-PLYP-D3(BJ)": 2.69, "CCSD(T)": 2.65}, {"member": "e⁻ + SnCl(NH2) → SnCl + NH2⁻ (X = Cl)", "ωB97M-V": 2.58, "PBE0-D3(BJ)": 2.63, "r²SCAN-D4": 2.61, "B2GP-PLYP-D3(BJ)": 2.61, "CCSD(T)": 2.56}, {"member": "e⁻ + Sn(NH2)2 → Sn(NH2) + NH2⁻ (X = NH2, amido)", "ωB97M-V": 2.55, "PBE0-D3(BJ)": 2.58, "r²SCAN-D4": 2.55, "B2GP-PLYP-D3(BJ)": 2.56, "CCSD(T)": 2.51}], "agreement": {"margin": 0.05, "all methods": {"on_each_member's_sign": {"agree": 5, "disagree": 0}, "on_each_pair's_order": {"agree": 5, "disagree": 0, "too_close_to_tell": 5}}, "PBE0-D3(BJ) against ωB97M-V": {"on_each_member's_sign": {"agree": 5, "disagree": 0}, "on_each_pair's_order": {"agree": 5, "disagree": 0, "too_close_to_tell": 5}, "mean_difference": 0.05, "mean_absolute_difference_as_percent_of_the_mean_size": 1.9, "mean_absolute_difference_in_changes_between_members_as_percent_of_their_mean_size": 22.9}, "r²SCAN-D4 against ωB97M-V": {"on_each_member's_sign": {"agree": 5, "disagree": 0}, "on_each_pair's_order": {"agree": 5, "disagree": 0, "too_close_to_tell": 5}, "mean_difference": 0.03, "mean_absolute_difference_as_percent_of_the_mean_size": 1.2, "mean_absolute_difference_in_changes_between_members_as_percent_of_their_mean_size": 31.4}, "B2GP-PLYP-D3(BJ) against ωB97M-V": {"on_each_member's_sign": {"agree": 5, "disagree": 0}, "on_each_pair's_order": {"agree": 5, "disagree": 0, "too_close_to_tell": 5}, "mean_difference": 0.028, "mean_absolute_difference_as_percent_of_the_mean_size": 1.1, "mean_absolute_difference_in_changes_between_members_as_percent_of_their_mean_size": 17.1}, "CCSD(T) against ωB97M-V": {"on_each_member's_sign": {"agree": 5, "disagree": 0}, "on_each_pair's_order": {"agree": 6, "disagree": 0, "too_close_to_tell": 4}, "mean_difference": -0.022, "mean_absolute_difference_as_percent_of_the_mean_size": 0.9, "mean_absolute_difference_in_changes_between_members_as_percent_of_their_mean_size": 17.1}}}, {"quantity": "the threshold at 0 K of dissociative ionisation, in eV", "methods_and_checks": ["A threshold is the least energy that an electron has to bring for the parts at rest, with no barrier or resonance calculated, and a negative one means that the step gives out energy. Single points in PySCF, in a triple-zeta basis with diffuse functions (quadruple zeta for CCSD(T)), on ωB97X-D3(BJ) structures, with a shared spin–orbit shift and, unless the value is vertical, zero-point energy. A member may never have been made. Each ion has the lowest form that any start reached. Other isomers weren't searched for, and may lie lower. The check that follows covers only the members that are marked as within it. On 16 measured thresholds of dissociative ionisation (of halomethanes, three hydrides and three carbonyls), ωB97M-V is off by a mean of 0.25 eV (2.1%), which passes the limit of 3% that was set beforehand, as do its trends."], "members": [{"member": "e⁻ + SnH(NH2) → SnH⁺ + NH2 + 2 e⁻ (X = H)", "ωB97M-V": 10.45, "PBE0-D3(BJ)": 10.46, "r²SCAN-D4": 10.55, "B2GP-PLYP-D3(BJ)": 10.45, "CCSD(T)": 10.5}, {"member": "e⁻ + SnMe(NH2) → SnMe⁺ + NH2 + 2 e⁻ (X = Me)", "ωB97M-V": 9.96, "PBE0-D3(BJ)": 9.93, "r²SCAN-D4": 9.99, "B2GP-PLYP-D3(BJ)": 9.96, "CCSD(T)": 10.04}, {"member": "e⁻ + SnF(NH2) → SnF⁺ + NH2 + 2 e⁻ (X = F)", "ωB97M-V": 10.56, "PBE0-D3(BJ)": 10.54, "r²SCAN-D4": 10.58, "B2GP-PLYP-D3(BJ)": 10.55, "CCSD(T)": 10.6}, {"member": "e⁻ + SnCl(NH2) → SnCl⁺ + NH2 + 2 e⁻ (X = Cl)", "ωB97M-V": 10.4, "PBE0-D3(BJ)": 10.36, "r²SCAN-D4": 10.39, "B2GP-PLYP-D3(BJ)": 10.38, "CCSD(T)": 10.44}, {"member": "e⁻ + Sn(NH2)2 → Sn(NH2)⁺ + NH2 + 2 e⁻ (X = NH2, amido)", "ωB97M-V": 9.8, "PBE0-D3(BJ)": 9.75, "r²SCAN-D4": 9.78, "B2GP-PLYP-D3(BJ)": 9.77, "CCSD(T)": 9.84}], "agreement": {"margin": 0.05, "all methods": {"on_each_member's_sign": {"agree": 5, "disagree": 0}, "on_each_pair's_order": {"agree": 8, "disagree": 0, "too_close_to_tell": 2}}, "PBE0-D3(BJ) against ωB97M-V": {"on_each_member's_sign": {"agree": 5, "disagree": 0}, "on_each_pair's_order": {"agree": 9, "disagree": 0, "too_close_to_tell": 1}, "mean_difference": -0.026, "mean_absolute_difference_as_percent_of_the_mean_size": 0.3, "mean_absolute_difference_in_changes_between_members_as_percent_of_their_mean_size": 7.0}, "r²SCAN-D4 against ωB97M-V": {"on_each_member's_sign": {"agree": 5, "disagree": 0}, "on_each_pair's_order": {"agree": 8, "disagree": 0, "too_close_to_tell": 2}, "mean_difference": 0.024, "mean_absolute_difference_as_percent_of_the_mean_size": 0.4, "mean_absolute_difference_in_changes_between_members_as_percent_of_their_mean_size": 13.9}, "B2GP-PLYP-D3(BJ) against ωB97M-V": {"on_each_member's_sign": {"agree": 5, "disagree": 0}, "on_each_pair's_order": {"agree": 9, "disagree": 0, "too_close_to_tell": 1}, "mean_difference": -0.012, "mean_absolute_difference_as_percent_of_the_mean_size": 0.1, "mean_absolute_difference_in_changes_between_members_as_percent_of_their_mean_size": 4.0}, "CCSD(T) against ωB97M-V": {"on_each_member's_sign": {"agree": 5, "disagree": 0}, "on_each_pair's_order": {"agree": 9, "disagree": 0, "too_close_to_tell": 1}, "mean_difference": 0.05, "mean_absolute_difference_as_percent_of_the_mean_size": 0.5, "mean_absolute_difference_in_changes_between_members_as_percent_of_their_mean_size": 4.5}}}, {"quantity": "the threshold at 0 K of dissociative attachment, with the electron on what remains, in eV", "methods_and_checks": ["A threshold is the least energy that an electron has to bring for the parts at rest, with no barrier or resonance calculated, and a negative one means that the step gives out energy. Single points in PySCF, in a triple-zeta basis with diffuse functions (quadruple zeta for CCSD(T)), on ωB97X-D3(BJ) structures, with a shared spin–orbit shift and, unless the value is vertical, zero-point energy. A member may never have been made. Each ion has the lowest form that any start reached. Other isomers weren't searched for, and may lie lower. Thresholds of attachment aren't checked against measurements."], "members": [{"member": "e⁻ + SnH(NH2) → SnH⁻ + NH2 (X = H)", "ωB97M-V": 2.09, "PBE0-D3(BJ)": 1.9, "r²SCAN-D4": 1.76, "B2GP-PLYP-D3(BJ)": 2.1, "CCSD(T)": 2.02}, {"member": "e⁻ + SnMe(NH2) → SnMe⁻ + NH2 (X = Me)", "ωB97M-V": 2.41, "PBE0-D3(BJ)": 2.21, "r²SCAN-D4": 2.08, "B2GP-PLYP-D3(BJ)": 2.4, "CCSD(T)": 2.33}, {"member": "e⁻ + SnF(NH2) → SnF⁻ + NH2 (X = F)", "ωB97M-V": 2.28, "PBE0-D3(BJ)": 2.1, "r²SCAN-D4": 2.01, "B2GP-PLYP-D3(BJ)": 2.29, "CCSD(T)": 2.25}, {"member": "e⁻ + SnCl(NH2) → SnCl⁻ + NH2 (X = Cl)", "ωB97M-V": 1.94, "PBE0-D3(BJ)": 1.79, "r²SCAN-D4": 1.7, "B2GP-PLYP-D3(BJ)": 1.95, "CCSD(T)": 1.91}, {"member": "e⁻ + Sn(NH2)2 → Sn(NH2)⁻ + NH2 (X = NH2, amido)", "ωB97M-V": 2.7, "PBE0-D3(BJ)": 2.5, "r²SCAN-D4": 2.39, "B2GP-PLYP-D3(BJ)": 2.7, "CCSD(T)": 2.63}], "agreement": {"margin": 0.05, "all methods": {"on_each_member's_sign": {"agree": 5, "disagree": 0}, "on_each_pair's_order": {"agree": 10, "disagree": 0}}, "PBE0-D3(BJ) against ωB97M-V": {"on_each_member's_sign": {"agree": 5, "disagree": 0}, "on_each_pair's_order": {"agree": 10, "disagree": 0}, "mean_difference": -0.184, "mean_absolute_difference_as_percent_of_the_mean_size": 8.1, "mean_absolute_difference_in_changes_between_members_as_percent_of_their_mean_size": 6.5}, "r²SCAN-D4 against ωB97M-V": {"on_each_member's_sign": {"agree": 5, "disagree": 0}, "on_each_pair's_order": {"agree": 10, "disagree": 0}, "mean_difference": -0.296, "mean_absolute_difference_as_percent_of_the_mean_size": 13.0, "mean_absolute_difference_in_changes_between_members_as_percent_of_their_mean_size": 13.0}, "B2GP-PLYP-D3(BJ) against ωB97M-V": {"on_each_member's_sign": {"agree": 5, "disagree": 0}, "on_each_pair's_order": {"agree": 10, "disagree": 0}, "mean_difference": 0.004, "mean_absolute_difference_as_percent_of_the_mean_size": 0.4, "mean_absolute_difference_in_changes_between_members_as_percent_of_their_mean_size": 2.7}, "CCSD(T) against ωB97M-V": {"on_each_member's_sign": {"agree": 5, "disagree": 0}, "on_each_pair's_order": {"agree": 10, "disagree": 0}, "mean_difference": -0.056, "mean_absolute_difference_as_percent_of_the_mean_size": 2.5, "mean_absolute_difference_in_changes_between_members_as_percent_of_their_mean_size": 7.6}}}]}